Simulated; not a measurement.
{"formula": "VW4Mo", "space_group": "C2/m", "property": "relaxed structure and formation energy", "method": {"name": "r²SCAN", "program": "our DFT code", "known_error": "On alloys and other crystals with few anions or none in our tests, it missed measured formation enthalpies by 0.05 eV per atom and volumes by 1.5% on average. Its competing phases and elements may have used any of our builds. Put on one zero, their energies agreed within 0.13 meV per atom in nine of ten, but about one magnetic run in fifty ended in another state."}, "notes": ["A learned potential took the relaxation's first steps, and DFT finished it. No distortion of lower symmetry was looked for, except any that an order of spins or orbitals brings, so the crystal may be unstable against one.", "The values with spin–orbit coupling rest on a further run, with no atom moved. All the others leave it out. In our tests on six compounds, our DFT code and VASP differed by 0.01 eV per atom on average in the coupling's effect on the formation energy.", "The hull is built from a list of measured and predicted phases of these elements, in the same method. Most of those were relaxed by a learned potential and then loosely by DFT, which in a few left the potential's cell as it was.", "In our tests the cohesive energies of 22 transition metals missed by 0.4 eV per atom on average, and a compound carries its elements' errors in proportion.", "The states at the Fermi level are averaged over about 0.1 eV.", "A label such as W1 counts that element's sites, in the structure's order.", "The formation energy is relative to bcc V, bcc W and bcc Mo."], "caution": "Some of these results are doubtful; see the notes after them.", "values": {"formation_energy_eV_per_atom": -0.068, "energy_above_hull_meV_per_atom": 7, "cohesive_energy_eV_per_atom": 7.1, "band_gap_eV": 0.0, "states_at_fermi_level_per_eV_per_atom": 0.4, "unenhanced_sommerfeld_coefficient_mJ_per_K2_per_mol_of_atoms": 0.94, "density_g_per_cm3": 15.87, "volume_Å3_per_atom": 15.39, "magnetic_order": "none", "formation_energy_with_spin_orbit_eV_per_atom": -0.058, "band_gap_with_spin_orbit_eV": 0.0, "states_at_fermi_level_with_spin_orbit_per_eV_per_atom": 0.4, "dimensions_of_bonding": 3, "is_polar": false, "nearest_neighbours_Å": {"V–W": 2.7, "W–Mo": 2.72}, "neighbours": {"V": "10 W (8 at 2.70 and 2 at 3.14 Å), 2 Mo at 3.13 Å and 2 V at 3.14 Å", "W1": "3 V (2 at 2.70 and 1 at 3.14 Å), 9 W (4 at 2.71 to 2.73 and 5 at 3.10 to 3.16 Å) and 2 Mo at 2.72 Å", "W2": "2 V at 2.70 Å, 3 Mo (2 at 2.72 and 1 at 3.14 Å) and 9 W (4 at 2.73 to 2.74 and 5 at 3.10 to 3.16 Å)", "Mo": "10 W (8 at 2.72 and 2 at 3.14 Å), 2 V at 3.13 Å and 2 Mo at 3.14 Å"}, "lowest_mixture_of_other_formulas": [{"formula": "VW7", "space_group": "P4/mmm", "share_of_atoms": 0.571, "formation_energy_eV_per_atom": -0.056, "structure_is_from": "OQMD"}, {"formula": "V2W3Mo4", "space_group": "P-3m1", "share_of_atoms": 0.375, "formation_energy_eV_per_atom": -0.103, "structure_is_by_analogy": true}, {"formula": "V2W7", "space_group": "P-3m1", "share_of_atoms": 0.054, "formation_energy_eV_per_atom": -0.087, "structure_is_by_analogy": true}], "energy_above_that_mixture_meV_per_atom": 7}, "structure": {"cell": {"a": 9.903, "b": 3.137, "c": 6.266, "beta": 108.42}, "sites": [["V", "2a", 0, 0, 0], ["W", "4i", 0.3343, 0, 0.1648], ["W", "4i", 0.3345, 0, 0.6695], ["Mo", "2c", 0, 0, 0.5]], "relaxed_in": "r²SCAN", "before_relaxation": {"source": "a calculated one from the Alexandria database", "space_group": "C2/m", "cell": {"a": 9.935, "b": 3.159, "c": 6.299, "beta": 108.16}, "sites": [["V", "2a", 0, 0, 0], ["W", "4i", 0.3344, 0, 0.1645], ["W", "4i", 0.3345, 0, 0.6697], ["Mo", "2c", 0, 0, 0.5]]}}, "notes_on_the_results": {"notes": ["Another structure of this formula, one from Alexandria in space group P-3m1, lies 7 meV per atom below the crystal. That structure has a formation energy of −0.075 eV per atom and 15.4 Å³ per atom, and is listed with 6 atoms in its primitive cell. On its own mesh of k-points, that structure's gap is zero in r²SCAN.", "No lower state came from starting with parallel or opposed spins."]}, "run_times": {"relaxation_and_ground_state": ["The learned potential PET-OMat, first guess at the structure, which DFT may not use (6 atoms): 8 s on 4 vCPUs (AMD EPYC).", "Our DFT code, r²SCAN single point, 8 runs (6 atoms): from 9 s (400 k-points, light settings) to 32 s (972 k-points) on 4 vCPUs (AMD EPYC), summing to 2.5 min.", "Our DFT code, r²SCAN single point, 4 runs (12 atoms, spin-polarised, light settings): from 9 s (200 k-points) to 17 s (240 k-points) on 16 vCPUs (AMD EPYC), summing to 52 s.", "Our DFT code, r²SCAN relaxation (6 atoms, 480 k-points, 5 steps): 10 s on 16 vCPUs (AMD EPYC).", "Our DFT code, r²SCAN single point with band energies (6 atoms, 540 k-points, bands at 614 k-points): 11 s on 16 vCPUs (AMD EPYC).", "Our DFT code, r²SCAN single point with density of states (6 atoms, 225 k-points, 1,800-point k-mesh for the density of states): 13 s on 16 vCPUs (AMD EPYC).", "Our DFT code, r²SCAN+SOC single point with density of states (6 atoms, 225 k-points, 1,800-point k-mesh for the density of states): 31 s on 16 vCPUs (AMD EPYC).", "Together these used 42 vCPU-minutes."]}}